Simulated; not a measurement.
{"film": "amorphous In–Zn oxide (In:Zn = 1:2)", "defect": "none", "method": "Plane-wave PAW DFT in VASP 6.6.1, with the potentials In_d, Ga_d_GW, Zn, O and H, at 450 eV, in a periodic amorphous cell of about 72 metal atoms, made self-consistent at the one k-point (¼, ¼, ¼). Each run begins with a rough one in PBEsol, which in a charged cell gives a BRMIX warning, as it starts from neutral atoms. Every run is a single point at a structure that r²SCAN relaxed in our DFT code, in a cell that a learned potential had quenched. The O K edge is the absorption of X-rays by one O's 1s electron, in the dipole approximation, as the mean of three polarisations. The cell is made self-consistent, without spin, with a whole 1s electron or half of one taken from that O and from the cell, in the meta-GGA r²SCAN or LAK. With that density held, the empty levels are found at four special k-points. A line's energy is its level, plus the cost in total energy of the whole hole in the same functional, plus one constant for each method, which puts crystalline ZnO's highest peak at 537.6 eV, the median of seven published spectra, which span 1.1 eV. Lines are Gaussians, 1 eV wide at half height, and there are no vibrations or excitations of a second electron. Everything is for 528 to 548 eV. The edge is where the cross-section first reaches 0.25 Mb, the mean energy is weighted by it, and a peak is a maximum that stands out by 3% of the highest. An initial-state shift is the depth of r²SCAN's 1s level with no hole, less the mean in the perfect cell. The O were drawn at random. In, Ga and Zn count as bonded to O within 2.65, 2.35 and 2.5 Å, and to H within 2.45, 2.2 and 2.25, and H to O within 1.3.", "film's_making": "The film is modelled by 7 cubic, periodic and stoichiometric cells of 156 atoms, with no surface and no hydrogen of their own. A learned potential cooled each from a melt, at 10 K/ps from 1,900 to 700 K, at no pressure. 1 more of this film's cells was dropped for beginning to crystallise. r²SCAN relaxed the cells to zero pressure, though a cube keeps a shear stress of about 1 GPa, and aged them: it put a vacancy (neutral, and +2) or a proton at each O, or a hydride beside each metal atom, relaxed, undid that and relaxed again, and kept any form that was over 0.04 eV lower with no O–O or metal–metal bond. A wider search can still find lower ones. A sputtered or ALD film isn't made so, and its structure may differ.", "known_errors": "At three sites in r²SCAN with a whole hole, a 3×3×3 mesh in place of the four k-points changed the cross-section by 1% on average, and moved the edge and peaks by at most 0.1 eV, though a faint peak can come or go. No larger cell was tried, and no second code has repeated a spectrum.", "lab_check": "Six measured peaks of crystalline β-Ga₂O₃, In₂O₃ and Mg(OH)₂ were compared with our nearest ones. On the scale that we had fixed beforehand, from the highest peaks of ZnO and MgO, r²SCAN's with a whole hole were 1.0 eV off on average, or 30% of the peaks' spacing, which misses our bar of 15%. That matched different peaks of MgO, so after seeing the spectra we set the scale here on ZnO alone. On it the miss is 0.5 eV (15%) with a whole hole in either functional, which is no fresh test. Half a hole does as well on the oxides, but gives no separate first peak in the hydroxide. The heights weren't checked, and we found no measured spectrum of a film like these or of a defect.", "series": "O K edges: perfect cells of amorphous In–Zn oxide (In:Zn = 1:2)", "cell": {"name": "cell 1", "atoms": "In24 Zn48 O84", "side_Å": 12.46, "film's_density_g/cm³": 6.17}, "atoms": [{"O": "atom 135", "neighbours_(and_how_many_O_each_metal_has)": "Zn at 2.03 Å (4 O), Zn at 2.06 Å (4 O), Zn at 2.11 Å (5 O), In at 2.38 Å (6 O)", "initial-state_shift_in_r²SCAN_eV": 0.26, "cross-section_in_Mb_at_every_0.5_eV_from_528_eV": {"r²SCAN, whole hole": "0.00 0.00 0.00 0.00 0.01 0.02 0.10 0.28 0.55 0.77 1.01 1.14 1.19 1.13 0.88 0.68 0.65 0.74 0.78 0.71 0.61 0.54 0.48 0.44 0.40 0.36 0.31 0.25 0.21 0.23 0.27 0.30 0.34 0.36 0.36 0.34 0.33 0.34 0.37 0.40 0.41"}, "peaks_in_eV_(and_Mb)": {"r²SCAN, whole hole": "534.1 (1.20), 536.9 (0.78)", "r²SCAN, half a hole": "534.3 (1.36), 536.8 (1.03), 544.4 (0.41)", "LAK, whole hole": "534.0 (1.17), 536.9 (0.75), 544.7 (0.36)"}, "edge_eV": {"r²SCAN, whole hole": 531.43, "r²SCAN, half a hole": 531.16, "LAK, whole hole": 531.4}, "mean_energy_eV": {"r²SCAN, whole hole": 537.83, "r²SCAN, half a hole": 537.9, "LAK, whole hole": 537.8}}, {"O": "atom 122", "neighbours_(and_how_many_O_each_metal_has)": "Zn at 2.00 Å (4 O), In at 2.09 Å (5 O), In at 2.21 Å (6 O), Zn at 2.33 Å (5 O)", "initial-state_shift_in_r²SCAN_eV": -0.23, "cross-section_in_Mb_at_every_0.5_eV_from_528_eV": {"r²SCAN, whole hole": "0.00 0.00 0.00 0.00 0.01 0.05 0.13 0.32 0.58 0.81 0.97 0.98 0.94 0.88 0.62 0.44 0.44 0.54 0.67 0.72 0.67 0.58 0.58 0.66 0.70 0.59 0.48 0.43 0.38 0.37 0.37 0.34 0.34 0.37 0.37 0.39 0.40 0.38 0.36 0.35 0.37"}, "peaks_in_eV_(and_Mb)": {"r²SCAN, whole hole": "533.2 (0.99), 537.5 (0.72), 539.9 (0.70), 545.9 (0.40)", "r²SCAN, half a hole": "534.0 (1.18), 537.4 (0.84), 539.6 (0.90), 545.6 (0.45)", "LAK, whole hole": "533.3 (0.98), 537.5 (0.69), 539.9 (0.67), 545.9 (0.39)"}, "edge_eV": {"r²SCAN, whole hole": 531.35, "r²SCAN, half a hole": 531.09, "LAK, whole hole": 531.3}, "mean_energy_eV": {"r²SCAN, whole hole": 538.34, "r²SCAN, half a hole": 538.4, "LAK, whole hole": 538.31}}, {"O": "atom 138", "neighbours_(and_how_many_O_each_metal_has)": "Zn at 1.97 Å (4 O), Zn at 1.98 Å (4 O), Zn at 2.00 Å (4 O), Zn at 2.02 Å (4 O)", "initial-state_shift_in_r²SCAN_eV": 0.4, "cross-section_in_Mb_at_every_0.5_eV_from_528_eV": {"r²SCAN, whole hole": "0.00 0.00 0.00 0.00 0.00 0.01 0.02 0.07 0.17 0.34 0.57 0.83 1.05 1.08 1.04 1.00 0.99 1.07 1.14 0.96 0.71 0.58 0.51 0.46 0.43 0.43 0.40 0.36 0.32 0.29 0.30 0.30 0.30 0.30 0.32 0.35 0.35 0.34 0.33 0.32 0.32"}, "peaks_in_eV_(and_Mb)": {"r²SCAN, whole hole": "534.3 (1.09), 536.9 (1.14), 545.9 (0.35)", "r²SCAN, half a hole": "536.9 (1.45)", "LAK, whole hole": "534.2 (1.08), 536.8 (1.12)"}, "edge_eV": {"r²SCAN, whole hole": 532.26, "r²SCAN, half a hole": 532.1, "LAK, whole hole": 532.21}, "mean_energy_eV": {"r²SCAN, whole hole": 538.26, "r²SCAN, half a hole": 538.48, "LAK, whole hole": 538.19}}, {"O": "atom 83", "neighbours_(and_how_many_O_each_metal_has)": "Zn at 1.90 Å (4 O), Zn at 2.01 Å (5 O), In at 2.10 Å (5 O)", "initial-state_shift_in_r²SCAN_eV": -0.4, "cross-section_in_Mb_at_every_0.5_eV_from_528_eV": {"r²SCAN, whole hole": "0.00 0.00 0.00 0.00 0.02 0.06 0.15 0.29 0.47 0.71 0.99 1.02 0.90 0.78 0.67 0.56 0.51 0.52 0.55 0.60 0.59 0.58 0.56 0.56 0.60 0.57 0.48 0.40 0.38 0.42 0.45 0.48 0.55 0.55 0.54 0.52 0.47 0.43 0.40 0.39 0.40"}, "peaks_in_eV_(and_Mb)": {"r²SCAN, whole hole": "533.3 (1.04), 537.7 (0.60), 540.1 (0.60), 544.2 (0.56)", "r²SCAN, half a hole": "534.2 (0.99), 537.7 (0.70), 539.9 (0.77), 544.7 (0.64)", "LAK, whole hole": "533.1 (1.03), 537.7 (0.57), 540.1 (0.58), 544.2 (0.54)"}, "edge_eV": {"r²SCAN, whole hole": 531.37, "r²SCAN, half a hole": 531.08, "LAK, whole hole": 531.29}, "mean_energy_eV": {"r²SCAN, whole hole": 538.78, "r²SCAN, half a hole": 538.85, "LAK, whole hole": 538.72}}, {"O": "atom 110", "neighbours_(and_how_many_O_each_metal_has)": "Zn at 1.91 Å (4 O), Zn at 1.96 Å (4 O), Zn at 2.00 Å (4 O), In at 2.18 Å (5 O)", "initial-state_shift_in_r²SCAN_eV": -0.29, "cross-section_in_Mb_at_every_0.5_eV_from_528_eV": {"r²SCAN, whole hole": "0.00 0.00 0.00 0.00 0.01 0.02 0.06 0.13 0.25 0.37 0.48 0.57 0.75 0.92 0.91 0.87 0.90 0.96 0.99 0.90 0.80 0.78 0.75 0.68 0.58 0.49 0.43 0.38 0.35 0.34 0.32 0.30 0.29 0.31 0.34 0.33 0.31 0.33 0.38 0.41 0.41"}, "peaks_in_eV_(and_Mb)": {"r²SCAN, whole hole": "534.7 (0.93), 536.9 (0.99)", "r²SCAN, half a hole": "537.1 (1.20), 547.1 (0.46)", "LAK, whole hole": "534.6 (0.92), 536.8 (0.95)"}, "edge_eV": {"r²SCAN, whole hole": 532.01, "r²SCAN, half a hole": 531.86, "LAK, whole hole": 531.97}, "mean_energy_eV": {"r²SCAN, whole hole": 538.62, "r²SCAN, half a hole": 538.83, "LAK, whole hole": 538.57}}, {"O": "atom 146", "neighbours_(and_how_many_O_each_metal_has)": "Zn at 1.99 Å (4 O), In at 2.14 Å (6 O), In at 2.17 Å (6 O), In at 2.17 Å (5 O)", "initial-state_shift_in_r²SCAN_eV": 0.19, "cross-section_in_Mb_at_every_0.5_eV_from_528_eV": {"r²SCAN, whole hole": "0.00 0.00 0.00 0.00 0.00 0.01 0.05 0.14 0.33 0.55 0.84 1.00 0.98 1.02 0.91 0.71 0.55 0.50 0.53 0.59 0.67 0.70 0.68 0.64 0.63 0.63 0.61 0.54 0.50 0.50 0.48 0.42 0.35 0.31 0.31 0.31 0.30 0.28 0.30 0.35 0.36"}, "peaks_in_eV_(and_Mb)": {"r²SCAN, whole hole": "534.5 (1.02), 538.5 (0.70)", "r²SCAN, half a hole": "534.2 (1.13), 539.6 (0.81)", "LAK, whole hole": "534.5 (1.03), 538.6 (0.67)"}, "edge_eV": {"r²SCAN, whole hole": 531.81, "r²SCAN, half a hole": 531.66, "LAK, whole hole": 531.79}, "mean_energy_eV": {"r²SCAN, whole hole": 538.5, "r²SCAN, half a hole": 538.65, "LAK, whole hole": 538.48}}, {"O": "atom 75", "neighbours_(and_how_many_O_each_metal_has)": "Zn at 1.93 Å (4 O), Zn at 1.96 Å (4 O), In at 2.22 Å (6 O), In at 2.32 Å (5 O)", "initial-state_shift_in_r²SCAN_eV": 0.09, "cross-section_in_Mb_at_every_0.5_eV_from_528_eV": {"r²SCAN, whole hole": "0.00 0.00 0.00 0.00 0.00 0.02 0.06 0.16 0.34 0.64 0.94 1.03 0.97 0.87 0.75 0.65 0.71 0.80 0.73 0.61 0.56 0.57 0.61 0.63 0.61 0.56 0.52 0.52 0.48 0.41 0.34 0.31 0.32 0.34 0.36 0.39 0.39 0.40 0.40 0.36 0.33"}, "peaks_in_eV_(and_Mb)": {"r²SCAN, whole hole": "533.4 (1.03), 536.5 (0.80), 539.5 (0.63), 546.7 (0.41)", "r²SCAN, half a hole": "534.1 (1.03), 536.3 (0.96), 539.6 (0.82), 546.3 (0.48)", "LAK, whole hole": "533.4 (1.05), 536.5 (0.76), 539.5 (0.59), 546.7 (0.40)"}, "edge_eV": {"r²SCAN, whole hole": 531.79, "r²SCAN, half a hole": 531.57, "LAK, whole hole": 531.74}, "mean_energy_eV": {"r²SCAN, whole hole": 538.49, "r²SCAN, half a hole": 538.61, "LAK, whole hole": 538.45}}, {"O": "atom 125", "neighbours_(and_how_many_O_each_metal_has)": "Zn at 1.99 Å (4 O), In at 2.09 Å (5 O), In at 2.18 Å (6 O)", "initial-state_shift_in_r²SCAN_eV": -0.34, "cross-section_in_Mb_at_every_0.5_eV_from_528_eV": {"r²SCAN, whole hole": "0.00 0.00 0.00 0.00 0.02 0.06 0.16 0.34 0.56 0.79 0.92 0.88 0.81 0.82 0.78 0.66 0.56 0.52 0.54 0.64 0.73 0.79 0.78 0.67 0.54 0.46 0.42 0.38 0.33 0.30 0.29 0.29 0.29 0.31 0.34 0.35 0.36 0.38 0.37 0.35 0.38"}, "peaks_in_eV_(and_Mb)": {"r²SCAN, whole hole": "533.1 (0.93), 538.7 (0.80)", "r²SCAN, half a hole": "534.6 (0.95), 538.7 (1.03), 546.2 (0.42)", "LAK, whole hole": "533.1 (0.91), 538.7 (0.76)"}, "edge_eV": {"r²SCAN, whole hole": 531.27, "r²SCAN, half a hole": 531.05, "LAK, whole hole": 531.24}, "mean_energy_eV": {"r²SCAN, whole hole": 538.18, "r²SCAN, half a hole": 538.25, "LAK, whole hole": 538.15}}], "mean_spectrum_of_those_atoms": {"cross-section_in_Mb_at_every_0.5_eV_from_528_eV": {"r²SCAN, whole hole": "0.00 0.00 0.00 0.00 0.01 0.03 0.09 0.22 0.41 0.62 0.84 0.93 0.95 0.94 0.82 0.70 0.66 0.71 0.74 0.72 0.67 0.64 0.62 0.59 0.56 0.51 0.46 0.41 0.37 0.36 0.35 0.34 0.35 0.36 0.37 0.37 0.36 0.36 0.36 0.37 0.37", "r²SCAN, half a hole": "0.00 0.00 0.00 0.01 0.03 0.08 0.16 0.28 0.43 0.63 0.82 0.92 1.01 1.01 0.89 0.80 0.80 0.86 0.90 0.88 0.83 0.80 0.79 0.77 0.72 0.65 0.57 0.50 0.46 0.44 0.42 0.42 0.42 0.43 0.43 0.42 0.41 0.42 0.42 0.41 0.41", "LAK, whole hole": "0.00 0.00 0.00 0.00 0.01 0.04 0.10 0.23 0.42 0.64 0.85 0.93 0.94 0.91 0.79 0.67 0.64 0.68 0.71 0.68 0.64 0.61 0.59 0.57 0.54 0.49 0.44 0.40 0.36 0.35 0.34 0.34 0.34 0.35 0.36 0.36 0.36 0.35 0.36 0.36 0.36"}, "peaks_in_eV_(and_Mb)": {"r²SCAN, whole hole": "534.2 (0.95), 537.0 (0.74)", "r²SCAN, half a hole": "534.2 (1.03), 537.1 (0.90)", "LAK, whole hole": "534.1 (0.94), 537.0 (0.71)"}, "edge_eV": {"r²SCAN, whole hole": 531.6, "r²SCAN, half a hole": 531.38, "LAK, whole hole": 531.55}, "mean_energy_eV": {"r²SCAN, whole hole": 538.38, "r²SCAN, half a hole": 538.5, "LAK, whole hole": 538.34}}, "run_times": ["r²SCAN ground state, with core levels and field gradients, in VASP (156 atoms): 585 s on 16 vCPUs (AMD EPYC).", "r²SCAN single point with a core hole, and its absorption at that density, in VASP, 8 runs (156 atoms): 986 to 2,667 s each on 16 vCPUs (AMD EPYC, Intel Xeon).", "r²SCAN single point with half a core hole, and its absorption at that density, in VASP, 8 runs (156 atoms): 992 to 3,312 s each on 16 vCPUs (AMD EPYC, Intel Xeon).", "LAK single point with a core hole, and its absorption at that density, in VASP, 8 runs (156 atoms): 1,287 to 2,967 s each on 16 vCPUs (AMD EPYC, Intel Xeon).", "LAK ground state, with core levels and field gradients, in VASP (156 atoms): 831 s on 16 vCPUs (AMD EPYC)."]}